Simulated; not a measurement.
{"formula": "Ba3IrO6", "space_group": "Fm-3m", "property": "lattice thermal conductivity", "of": {"temperature_K": 300}, "method": {"name": "harmonic phonons by finite displacements in r²SCAN", "program": "Our DFT code for the forces and phonopy 4.13 for the interpolation, with our own scripts for the force constants and sums", "known_error": "In our tests of r²SCAN, 11 of 136 crystals with a measured structure had an imaginary mode, and in 7 crystals whose lowest mode was at 20i to 73i cm⁻¹, VASP's lay within 9 cm⁻¹ of it."}, "notes": ["Its magnetic state has less symmetry than its space group, as has any distortion that comes with it, which can split modes, and where it makes two kinds of one named point, the softer is listed.", "The values leave out spin–orbit coupling.", "The remaining notes are on the crystal's structure and ground state.", "The magnetic orders were compared without spin–orbit coupling, which is strong on Ir, and can change which is lowest.", "r²SCAN can choose the wrong magnetic order, or give one to a crystal that really has none."], "caution": "Some of these results are doubtful; see the notes after them.", "structure": {"cell": {"a": 8.804}, "sites": [["Ba", "4a", 0, 0, 0], ["Ba", "8c", 0.25, 0.25, 0.25], ["Ir", "4b", 0.5, 0.5, 0.5], ["O", "24e", 0.282, 0, 0]], "relaxed_in": "r²SCAN", "starting_structure": "a calculated one from the Open Quantum Materials Database"}, "values": {"conductivity_W_per_m_K": null}, "ground_state": {"method": "r²SCAN", "program": "our DFT code", "energy_above_hull_meV_per_atom": 47, "magnetic_order": "antiferromagnetic"}, "notes_on_the_results": {"notes": ["No conductivity was calculated, since the Boltzmann equation needs every phonon to be real.", "There are imaginary modes at 4 of the 4 wavevectors that were calculated. The lowest calculated mode is 147i cm⁻¹ at Γ. It has 100% of its kinetic energy on O. O moves furthest. So the crystal would distort at 0 K, unless zero-point motion prevents it. Heat can make such a structure stable, which harmonic phonons can't show.", "The remaining notes are on the crystal's structure and ground state.", "The crystal lies 47 meV per atom above another structure of this formula, one from OQMD in space group C2/m.", "Without a U, the gap in r²SCAN of a compound with moments on an open d shell can be several times too narrow."]}, "run_times": {"this_property": ["Our DFT code, r²SCAN single point, 30 runs (spin-polarised): from 19 s (20 atoms, 256 k-points) to 1.8 min (40 atoms, 128 k-points) on 16 vCPUs (AMD EPYC), summing to 34 min.", "Our DFT code, PBEsol+U single point, 9 runs (20 atoms, spin-polarised): from 9 s (3×3×3 k-mesh, light settings) to 27 s (108 k-points) on 4 vCPUs (AMD EPYC), summing to 2.1 min.", "Our DFT code, PBEsol+U single point (20 atoms, 256 k-points, spin-polarised): 12 s on 16 vCPUs (AMD EPYC).", "Our DFT code, PBEsol+U search for the lowest filling of the orbitals, 2 runs (20 atoms, 8 k-points, spin-polarised, light settings): 8 to 13 s each on 4 vCPUs (AMD EPYC).", "Our DFT code, PBEsol+U relaxation (20 atoms, 64 k-points, spin-polarised, 5 steps): 13 s on 16 vCPUs (AMD EPYC).", "Our DFT code, PBEsol+U single point with band energies, 2 runs (20 atoms, 108 k-points, spin-polarised): 11 s (bands at 13 k-points) and 24 s (bands at 62 k-points) on 16 vCPUs (AMD EPYC).", "Our DFT code, PBEsol+U DFPT permittivity and Born charges with their ground state (20 atoms, 108 k-points, further k-points of its own for the field's response, spin-polarised): 58 s on 16 vCPUs (AMD EPYC).", "phonopy, phonon spectrum and thermal properties from given force constants (10 atoms): 3 s on 4 vCPUs (AMD EPYC).", "phonopy, phonon density of states from given force constants (10 atoms): 2 s on 4 vCPUs (AMD EPYC).", "Together these used 9.7 vCPU-hours."]}}